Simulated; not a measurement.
{"material": "amorphous Zn₄₄In₃₀Ga₁₅Al₁₁ oxide", "family": "amorphous oxide semiconductors", "design": {"base": "Zn", "second": "In", "second_percent": 30, "third": "Al", "third_percent": 11, "fourth": "Ga", "fourth_percent": 15}, "nominal_atomic_percent": {"Al": 4.82, "Ga": 6.58, "In": 13.16, "O": 56.14, "Zn": 19.3}, "method": "One cell of this glass, which learned potentials quenched from the melt and DFT then relaxed. One cell's values scatter about the glass's. Springs kept the hot anions from pairing. So fast a quench leaves more disorder than a real glass has, and the composition may really crystallise or unmix. VASP then calculated the cells in r²SCAN+rVV10 at one k-point, without spin. A cell counts as relaxed if no force is over 0.15 eV/Å. A learned potential proposes how the ions follow a strain or a field, and directions in which it slides are pinned. That can leave one cell's modulus a fifth too high. The moduli are Voigt's averages, an upper bound. Neighbours are counted within 1.32 times the cation's usual distance to its three nearest anions, and their means are over the cations. The mean bond length averages each kind of bond's median. The formation energy is from the elements' crystals and molecules, whose runs had their own cutoff and k-meshes, with no correction. The electrons' responses are plain r²SCAN's. ε∞ is from our DFT code, by perturbation theory on a 3×3×3 mesh, with the cells as VASP had relaxed them. The ions' part of κ is VASP's, with Born charges from a finite field at one k-point. The spectrum is VASP's, of independent electrons on a 3×3×3 mesh, with the empty bands raised by HSE06's shift. Tauc's line is fitted where α is 30,000 to 200,000 per cm, and no gap is given where it ends well below the cells' lowest transitions. The index is at 633 nm, from our DFT code's ε∞, with that spectrum's dispersion.", "check_against_measurements": {"summary": "Against measurements on dense films and bulk glasses of oxides and oxynitrides, this method's mean error, and its root-mean-square error in a change, were: density 1% low and 5% (45 cases); Young's modulus 18% low and 21% (29 cases); index 1% high and 3% (34 cases); dielectric constant κ 3% low and 37% (76 cases); Tauc gap 13% low and 23% (31 cases, and 1 with no value). Over amorphous materials of all sorts, they were 1% high and 2% for 50 bond lengths, and 1% high and 13% for 53 coordination numbers. No formation energy or thermal conductivity was compared. Those cases had ε∞ from VASP's finite field at one k-point, so the index and κ with our DFT code's ε∞ haven't been compared with measurements.", "properties": {"density": {"bar": "met", "least_change_taken_as_resolved": "12%"}, "Young's modulus": {"bar": "missed, with an error in a change of 21% (23% among films), against a bar of 11% and 64% for predicting no change", "least_change_taken_as_resolved": "26%"}, "refractive index": {"bar": "missed, with an error in a change of 4.1% among films, against a bar of 3.5% and 19% for predicting no change", "least_change_taken_as_resolved": "7%"}, "dielectric constant κ": {"bar": "missed, with an error in a change of 37% (45% among films), against a bar of 15% and 90% for predicting no change", "least_change_taken_as_resolved": "57%"}, "mean bond length": {"bar": "missed, with an error in a change of 2.7% among films, against a bar of 2% and 22% for predicting no change", "least_change_taken_as_resolved": "4%"}, "mean coordination number": {"bar": "missed, with an error in a change of 13% (15% among films), against a bar of 10% and 69% for predicting no change", "least_change_taken_as_resolved": "17%"}}}, "atoms_in_the_cell": {"Al": 5, "Ga": 6, "In": 13, "O": 55, "Zn": 19}, "density_g_per_cm3": 5.596, "youngs_modulus_gpa": 91.289, "mean_coordination": 4.605, "mean_bond_length_angstrom": 2.005, "formation_energy_ev_per_atom": -1.895, "static_dielectric_constant": 13.872, "refractive_index": 2.038, "bulk_modulus_gpa": 95.351, "shear_modulus_gpa": 34.052, "electronic_dielectric_constant": 3.951, "hse06_gap_between_levels_at_gamma_ev": 2.709, "failures": [], "structure_from_the_learned_potential": {"cubic_cell_side_angstrom": 10.784, "positions_angstrom": {"Al": [[1.149, 8.591, 8.695], [0.099, 6.571, 6.105], [5.082, 5.283, 7.325], [2.699, 6.557, 7.686], [2.183, 7.545, 1.834]], "Ga": [[5.669, 2.88, 5.297], [9.429, 7.166, 8.668], [10.114, 9.387, 5.9], [0.112, 0.624, 8.006], [5.126, 5.903, 1.384], [2.309, 0.601, 5.744]], "In": [[3.214, 5.552, 4.276], [10.143, 6.423, 3.287], [10.622, 4.146, 8.643], [2.791, 4.903, 10.172], [7.933, 9.025, 3.335], [9.189, 1.177, 3.546], [5.899, 8.42, 6.277], [1.48, 0.035, 2.211], [5.576, 3.341, 10.118], [0.708, 3.361, 4.275], [2.608, 1.03, 9.811], [2.745, 3.091, 7.412], [3.711, 2.757, 2.107]], "O": [[1.921, 2.396, 5.639], [7.745, 7.614, 9.279], [2.396, 9.179, 1.272], [3.621, 6.116, 6.215], [2.398, 4.013, 3.162], [3.551, 2.901, 9.371], [7.553, 10.139, 10.45], [2.206, 1.634, 1.007], [6.78, 4.822, 0.597], [9.567, 8.841, 7.592], [8.642, 7.921, 1.741], [0.971, 2.181, 8.5], [6.386, 8.188, 4.313], [7.642, 0.113, 2.44], [8.981, 10.237, 4.744], [0.01, 7.837, 9.806], [1.177, 7.475, 7.209], [6.407, 1.688, 9.113], [9.622, 5.97, 7.194], [10.473, 7.863, 4.943], [5.073, 5.632, 3.223], [9.364, 5.497, 9.797], [2.438, 10.573, 4.097], [8.861, 3.381, 7.847], [2.856, 8.092, 8.869], [9.595, 2.658, 5.053], [3.479, 0.821, 7.247], [0.658, 5.407, 4.878], [8.411, 5.94, 4.144], [9.169, 2.276, 0.224], [3.9, 9.002, 6.222], [7.862, 2.73, 2.863], [6.367, 4.632, 8.514], [10.348, 10.32, 1.53], [1.689, 4.949, 7.983], [4.01, 5.774, 8.683], [10.017, 4.522, 2.108], [9.068, 0.683, 8.022], [0.663, 10.638, 6.374], [6.9, 4.227, 5.394], [4.569, 3.684, 6.576], [6.68, 1.487, 5.969], [6.156, 9.807, 7.754], [1.158, 10.326, 9.101], [0.895, 4.18, 10.605], [5.324, 1.757, 0.938], [0.493, 7.064, 1.687], [6.296, 6.423, 6.599], [5.531, 7.56, 0.633], [3.118, 6.576, 0.73], [0.28, 1.819, 2.841], [2.599, 7.385, 3.515], [4.921, 2.234, 3.748], [4.269, 4.303, 0.768], [4.137, 10.326, 9.897]], "Zn": [[3.918, 9.679, 8.032], [8.319, 2.107, 9.255], [8.406, 4.036, 4.185], [10.283, 8.584, 0.764], [3.057, 8.807, 4.59], [8.47, 1.956, 6.518], [5.838, 0.294, 10.469], [0.231, 2.841, 1.119], [7.281, 8.27, 0.326], [8.775, 0.397, 0.753], [10.546, 5.647, 0.518], [6.512, 6.134, 4.463], [3.849, 8.404, 10.667], [7.307, 5.788, 9.78], [7.836, 4.926, 7.035], [8.293, 3.83, 1.313], [7.979, 9.732, 8.514], [5.621, 0.922, 7.453], [6.332, 1.548, 2.597]]}}, "structure_relaxed_by_dft": {"cubic_cell_side_angstrom": 10.734, "positions_angstrom": {"Al": [[1.224, 8.624, 8.944], [0.404, 6.216, 6.336], [5.184, 5.285, 7.381], [2.666, 6.714, 7.644], [2.052, 7.525, 1.709]], "Ga": [[5.673, 2.982, 5.257], [9.407, 7.217, 8.557], [10.169, 9.168, 5.866], [0.128, 0.619, 7.996], [5.461, 5.777, 1.539], [2.386, 0.269, 5.703]], "In": [[3.363, 5.486, 4.29], [10.351, 6.254, 3.462], [10.614, 4.126, 8.608], [2.857, 4.916, 10.142], [7.803, 8.933, 3.271], [9.266, 1.019, 3.458], [5.349, 8.467, 5.998], [1.469, 0.031, 2.115], [5.597, 3.358, 10.135], [0.848, 3.138, 4.311], [2.705, 1.112, 9.7], [2.74, 3.083, 7.274], [3.735, 2.775, 2.098]], "O": [[2.151, 2.107, 5.534], [7.65, 7.538, 9.187], [2.337, 9.156, 1.168], [3.169, 6.768, 5.941], [2.473, 3.963, 3.209], [3.589, 3.072, 9.282], [7.487, 10.09, 10.302], [2.256, 1.681, 0.951], [6.891, 4.756, 0.653], [9.21, 8.684, 7.346], [8.347, 7.859, 1.63], [0.991, 2.23, 8.372], [6.218, 8.141, 4.206], [7.558, 0.091, 2.409], [9.112, 9.952, 4.572], [10.574, 8.039, 9.837], [0.999, 7.45, 7.571], [6.397, 1.723, 9.122], [9.585, 5.884, 7.151], [0.26, 7.659, 5.102], [5.263, 5.444, 3.337], [9.424, 5.537, 9.741], [1.967, 10.222, 4.039], [8.887, 3.281, 7.853], [2.963, 8.198, 8.763], [9.638, 2.475, 5.043], [3.54, 0.971, 7.532], [0.66, 5.127, 4.928], [8.479, 5.919, 4.087], [9.195, 2.252, 0.223], [3.485, 9.466, 6.049], [7.943, 2.683, 2.923], [6.395, 4.631, 8.505], [10.194, 10.316, 1.632], [1.538, 5.005, 7.492], [3.893, 5.751, 8.47], [10.125, 4.495, 2.086], [9.023, 0.605, 7.996], [0.684, 10.462, 6.458], [6.993, 4.256, 5.476], [4.415, 4.031, 6.276], [6.615, 1.576, 6.008], [5.945, 9.73, 7.552], [1.183, 10.376, 9.197], [0.945, 4.199, 10.479], [5.354, 1.853, 0.976], [0.326, 7.158, 1.771], [5.984, 6.557, 6.498], [5.403, 7.407, 0.675], [2.615, 6.708, 0.3], [0.355, 1.814, 2.772], [2.647, 7.144, 3.278], [4.929, 2.239, 3.757], [4.308, 4.433, 0.835], [4.17, 10.304, 10.002]], "Zn": [[3.954, 9.743, 8.074], [8.319, 2.02, 9.23], [8.506, 3.982, 4.248], [9.983, 8.577, 0.85], [2.286, 8.365, 4.74], [8.475, 1.866, 6.49], [5.836, 0.342, 10.508], [0.345, 2.853, 1.08], [7.082, 8.254, 0.208], [8.688, 0.385, 0.694], [10.578, 5.699, 0.535], [6.635, 6.167, 4.587], [3.83, 8.393, 10.668], [7.44, 5.737, 9.799], [7.947, 4.809, 7.069], [8.418, 3.764, 1.383], [7.772, 9.588, 8.328], [5.583, 0.981, 7.486], [6.364, 1.566, 2.663]]}}, "run_times": ["r²SCAN response to a field in our DFT code, 4 runs (98 atoms): 25 to 32 s each on one H100."]}